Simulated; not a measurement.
{"formula": "V5Cr4Pd", "space_group": "P4/mmm", "property": "Bader charges", "method": {"name": "r²SCAN, with Bader's analysis of the density", "program": "our DFT code", "known_error": "In our tests on over 100 crystals, our DFT code's and VASP's mean charges of an element differed by 0.01 e in the median, and by about 0.3 e at most, in perchlorates, where our DFT code's match a calculation with all the electrons."}, "notes": ["Sites are numbered by element in the order of the structure's list, and are given only where an element's atoms differ by 0.05 e or more.", "A Bader charge is not an oxidation state: in a salt it's usually smaller, and in an alloy it also counts how the atoms share the space.", "Our own script averages the atoms' charges, and gives any maximum of the density on a bond between two like atoms of a non-metal or metalloid to those atoms.", "Electrons between the atoms, as in an electride, count as an atom's unless the density has a maximum there.", "The remaining notes are on the crystal's structure and ground state.", "r²SCAN puts the magnetic metals Cr, Fe and Co too low in energy beside many of their compounds, so one that has been made can seem unstable, most of all where that element is among its competing phases.", "r²SCAN can give a metal moments that are too large, or that the real one lacks, and can choose the wrong order."], "structure": {"cell": {"a": 2.961, "c": 14.951}, "sites": [["V", "1a", 0, 0, 0], ["V", "2g", 0, 0, 0.1963], ["V", "2g", 0, 0, 0.3873], ["Cr", "2h", 0.5, 0.5, 0.0981], ["Cr", "2h", 0.5, 0.5, 0.2952], ["Pd", "1d", 0.5, 0.5, 0.5]], "relaxed_in": "r²SCAN", "starting_structure": "a calculated one from the Alexandria database"}, "values": {"mean_charges_e": {"V": 0.55, "Cr": -0.42, "Pd": -1.08}, "charges_of_unlike_sites_e": {"V1": 0.45, "V2": 0.49, "V3": 0.66}, "mean_basin_volumes_Å3": {"V": 11.4, "Cr": 13.9, "Pd": 18.6}}, "ground_state": {"method": "r²SCAN", "program": "our DFT code", "energy_above_hull_meV_per_atom": 52, "magnetic_order": "ferrimagnetic"}, "run_times": {"this_property": ["Our DFT code, r²SCAN single point with Bader charges (10 atoms, 676 k-points, spin-polarised): 1.8 min on 4 vCPUs (AMD EPYC)."]}}